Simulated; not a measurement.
{"formula": "W3Ru3Pt2", "space_group": "Pmmm", "property": "orbital make-up of the electronic states", "method": {"name": "r²SCAN, with Löwdin's projections of the states", "program": "our DFT code", "known_error": "In our tests on 61 crystals, our DFT code and VASP agreed within 0.05 eV on a centre and 1 point on a share nine times in ten, but another choice of orbitals often changes a share by 10 to 60% of itself, and typically moves a centre by 0.1 eV, or by 0.3 for an early metal's d and 0.7 for a metal's p."}, "notes": ["Our DFT code projects the states on free atoms' orbitals, made orthogonal by Löwdin's method, and our own script averages over energy, so counts and shares are approximate.", "A shell's centre is the mean energy of the middle 80% of its filled states, over all its element's atoms, and its marks are the means around their 10% and 90% points. Its count includes its share of the bonds, so a formally empty shell has one too.", "Energies are from the Fermi level, and states are counted down to −12 eV, or −17 for W 5d. A shell may have gaps between its marks, so its centre is a mean and needn't be a level. Weight in a distant band can pull a mark far out, and the centre too.", "Densities of states are of both spins, and are converged to about 5%, except beside narrow peaks and in dips. Those at the Fermi level are averaged over about 0.1 eV, so beside a steep edge they take in its tail.", "The rest of the states lies in shells that aren't named, such as most elements' outer s, or in no orbital, as between the atoms. Most metals' empty p shells aren't projected on, so their neighbours' counts and shares take in part of that weight.", "These states are calculated without spin–orbit coupling, which would split Pt 5d and W 5d."], "structure": {"cell": {"a": 3.902, "b": 3.913, "c": 7.683}, "sites": [["W", "1a", 0, 0, 0], ["W", "2s", 0.5, 0, 0.2553], ["Ru", "1c", 0, 0, 0.5], ["Ru", "1f", 0.5, 0.5, 0], ["Ru", "1h", 0.5, 0.5, 0.5], ["Pt", "2r", 0, 0.5, 0.2526]], "relaxed_in": "r²SCAN", "starting_structure": "a calculated one from the Alexandria database"}, "values": {"filled_shells": {"W 5d": {"electrons_per_atom": 4.8, "centre_eV": -3.3, "lower_mark_eV": -6.3, "upper_mark_eV": -0.8}, "Ru 4d": {"electrons_per_atom": 7.3, "centre_eV": -3.03, "lower_mark_eV": -6.0, "upper_mark_eV": -0.8}, "Pt 5d": {"electrons_per_atom": 8.7, "centre_eV": -4.67, "lower_mark_eV": -6.4, "upper_mark_eV": -1.9}}, "states_at_the_fermi_level_per_eV_per_atom": 0.6, "mean_states_per_eV_per_atom_in_ranges_from_the_fermi_level": {"−1.5 to 0 eV": 0.81, "−0.3 to 0 eV": 0.56, "0 to 0.3 eV": 0.6, "0 to 1.5 eV": 0.84}, "shares_at_the_fermi_level_percent": {"Ru 4d": 42, "W 5d": 38, "Pt 5d": 11, "the rest": 9}, "states_at_the_fermi_level_per_eV_per_atom_of_its_element": {"W 5d": 0.61, "Ru 4d": 0.68, "Pt 5d": 0.26}}, "ground_state": {"method": "r²SCAN", "program": "our DFT code", "energy_above_hull_meV_per_atom": 71, "magnetic_order": "none"}, "notes_on_the_results": {"notes": ["Within 1.5 eV of the Fermi level the density of states, per eV and atom and averaged over about 0.1 eV, is highest (1.16) at the upper end of that range. Within 1.5 eV of the Fermi level it is lowest (0.52) at +0.30 eV."]}, "run_times": {"this_property": ["Our DFT code, r²SCAN single point with density of states (8 atoms, 405 k-points, 2,601-point k-mesh for the density of states): 20 s on 16 vCPUs (AMD EPYC)."]}}